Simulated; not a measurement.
{"formula": "SiC", "space_group": "P6_3mc", "property": "vacancy", "of": {"defect": "C vacancy", "site": ["C", "2b", "1/3", "2/3", 0.2186], "charge": 0}, "method": {"name": "r²SCAN supercell, relaxed in a fixed cell", "program": "dft", "known_error": "In 25 pure metals the vacancy's energy was 0.3 eV from the measured one on average and up to 1.1 eV off, and five vacancies other than O's in compounds with a gap were 0.2 to 1.1 eV too low; no alloy or metallic compound was checked, and of magnetic compounds only two oxides, whose O vacancies were 0.3 and 0.9 eV too high."}, "notes": ["It is in a supercell of 144 atoms that repeats every 9.2 Å.", "In the compound the chemical potential of C is at most its element's, and wherever it is lower, the vacancy costs less by as much.", "Only the neutral defect was calculated, though in a crystal with a gap a charged one may cost less.", "An element's sites are numbered in the order in which the structure lists them.", "The remaining notes are on the crystal's structure and ground state.", "The gap in r²SCAN is typically 20 to 30% too narrow, by our tests."], "caution": "The crystal's structure or ground state is in some doubt; see the notes after the results.", "values": {"formation_energy_with_its_atom_put_in_its_element_eV": 4.91, "the_same_with_no_atom_moved_eV": 5.18, "element_as": "graphite (space group P6_3/mmc)", "change_of_net_moment_muB": 0.0}, "structure": {"cell": {"a": 3.079, "c": 20.137}, "sites": [["Si", "2a", 0, 0, 0], ["Si", "2b", "1/3", "2/3", 0.1249], ["Si", "2b", "1/3", "2/3", 0.3751], ["Si", "2b", "1/3", "2/3", 0.75], ["C", "2a", 0, 0, 0.0938], ["C", "2b", "1/3", "2/3", 0.2186], ["C", "2b", "1/3", "2/3", 0.4688], ["C", "2b", "1/3", "2/3", 0.844]], "relaxed_in": "r²SCAN", "starting_structure": "a measured one from the Crystallography Open Database"}, "ground_state": {"method": "r²SCAN", "program": "dft", "energy_above_hull_meV_per_atom": 0, "magnetic_order": "none"}, "notes_on_the_results": {"notes": ["Of the sites that DFT relaxed, the cheapest is C2. The energy with no atom moved is rough, since it adds the gain by relaxing as found on the relaxation's coarser k-points.", "Relaxing moves the nearest atoms: 4 Si by 0.04 Å inwards on average.", "The crystal's gap in r²SCAN is 2.13 eV, and the vacancy leaves 2.0 electrons in it, about 1.2 eV above the valence band (from 1.0 to 1.4 eV in this cell).", "A learned potential (PET-OMat) gave DFT its first guesses, and found no other low minimum by pushing the atoms around this vacancy. DFT also started with the vacancy's four neighbours drawn together in two pairs. That gave the lowest form. In it the two shortest distances between those neighbours are 2.70 to 2.87 Å and the other four 3.10 to 3.17 Å, against 3.08 Å in the crystal. Such a search can miss a still lower form. Also relaxed: C1 from a starting structure with its neighbours drawn together in pairs, 0.05 eV higher (its largest move is Si's 0.23 Å and its highest filled level lies about 1.2 eV above the valence band); C3 from a starting structure with its neighbours drawn together in pairs, 0.06 eV higher (its largest move is Si's 0.24 Å and its highest filled level lies about 1.2 eV above the valence band); C4 from a starting structure with its neighbours drawn together in pairs, 0.14 eV higher (its largest move is Si's 0.21 Å and its highest filled level lies about 1.2 eV above the valence band); C1 from its first guess, 0.21 eV higher; C4 from its first guess, 0.21 eV higher; C3 from its first guess, 0.22 eV higher; C2 from its first guess, 0.24 eV higher. Part of that comparison is only on the relaxation's coarser k-points.", "The remaining notes are on the crystal's structure and ground state.", "One structure of this formula that might lie lower, SiC (a second form in space group R3m, with 98 atoms in its primitive cell), went uncalculated, so the energy above the hull may be too low."]}, "run_times": {"this_property": ["Choice of a supercell: 2 s on 16 vCPUs (Intel Xeon).", "The learned potential PET-OMat, relaxations of a supercell with a vacancy (143 atoms, 4 defect positions): 2.1 min on 16 vCPUs (Intel Xeon).", "r²SCAN relaxation in a fixed cell, 8 runs (143 atoms, 4 k-points): from 17 s (5 steps) to 44 s (spin-polarised, 6 steps) on 16 vCPUs (AMD EPYC), summing to 3.6 min.", "r²SCAN relaxation in a fixed cell, 5 runs (4 k-points): from 45 s (144 atoms, 4 steps) to 4.4 min (143 atoms, 7 steps) on 4 vCPUs (Intel Xeon), summing to 11 min.", "r²SCAN single point, 15 runs (143 atoms, spin-polarised): from 18 s (4 k-points) to 71 s (18 k-points) on 16 vCPUs (AMD EPYC), summing to 7.6 min.", "r²SCAN single point, 17 runs: from 8 s (16 atoms, 36 k-points) to 3.5 min (143 atoms, 18 k-points) on 4 vCPUs, summing to 34 min.", "Together these used 6.6 vCPU-hours.", "Its runs, timed or not, include those on the perfect crystal, but not any shared ones behind its element's energy."]}}